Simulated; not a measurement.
{"material": "amorphous La₀.₇Si₀.₃O₁.₆₅ on monolayer MoS₂", "family": "amorphous insulators on monolayer channels", "design": {"channel": "MoS2", "host": "La", "guest": "Si", "share": 0.3, "nitrogen": 0}, "what": "one cell of amorphous La₀.₇Si₀.₃O₁.₆₅", "formula": "La26O61Si11", "method": "Quenched from the melt with the learned potential PET-MAD, which also gave the vibrations, and relaxed with its cell in r²SCAN (our DFT code). The gap with vibrations is from one snapshot, so its difference from the gap at rest is noisy. A gap is at Γ. It passes over one filled level for every 20 anions, and up to as many empty ones that are spread over fewer than ten atoms. The optical permittivity is from r²SCAN in VASP.", "check_against_measurements": {"summary": "This method failed its check, against 20 barriers for holes by photoemission on MoS₂ and WS₂ of one or more layers. A change of insulator was 1.31 eV off (root mean square), where 0.5 was allowed and predicting no change gives 1.28. The values were 1.0 eV off, and the worst, one each of TiO₂ and ZnO, 2.5 eV. Three changes of channel on silica were 0.95 eV off, against 0.57. Six conduction edges by internal photoemission were from 0.4 eV too low to 1.4 eV too high. These figures are from before hydrogen was tethered to the anions in the melt. The channel's gap, which the barrier for electrons subtracts, is unchecked, as are the density, the permittivity and the bonds.", "properties": {}}, "caveats": ["By our own rule, a cell is partly crystallised if its cations' strongest Bragg peak is over half a perfect crystal's. Glassy ones have 0.15 to 0.4 of it, and some lie between.", "The hybrid's gaps of these glasses can miss those of real films by about 2 eV either way. Silica's is 9.9 eV against a measured 8.9 (Afanas'ev and Stesmans, 2000)."], "quench_ps": 14.4, "partly_crystallised": false, "density_g_cm3": 5.237, "optical_permittivity_zz": 3.574, "gap_ev": {"r2scan": 4.332, "hse06": 5.407, "dielectric_dependent_pbe0": 6.411, "dielectric_dependent_pbe0_with_vibrations": 6.252}, "cations": {"La": {"anions_around": 6.962, "median_bond_angstrom": 2.51}, "Si": {"anions_around": 4.0, "median_bond_angstrom": 1.63}}, "largest_force_left_ev_angstrom": 0.051, "structure_from_learned_potential": {"lattice_angstrom": [[11.562, 0.0, 0.0], [0.0, 11.562, 0.0], [0.0, 0.0, 11.562]], "sites_fractional": [["O", 0.0943, 0.0696, 0.1426], ["La", 0.1999, 0.9412, 0.2775], ["La", 0.8663, 0.3688, 0.0975], ["O", 0.4988, 0.0478, 0.6341], ["La", 0.6877, 0.2035, 0.3026], ["La", 0.5038, 0.4972, 0.8718], ["O", 0.1146, 0.8435, 0.7044], ["O", 0.1126, 0.4, 0.7613], ["Si", 0.0591, 0.8299, 0.8339], ["O", 0.2887, 0.3324, 0.3498], ["O", 0.6326, 0.2057, 0.5047], ["O", 0.4586, 0.6777, 0.9106], ["O", 0.3008, 0.0188, 0.4515], ["O", 0.7649, 0.1746, 0.1076], ["Si", 0.0925, 0.2052, 0.1005], ["La", 0.8687, 0.9044, 0.4163], ["O", 0.1125, 0.7132, 0.8919], ["O", 0.5455, 0.5328, 0.6707], ["O", 0.3295, 0.0658, 0.1757], ["La", 0.3361, 0.3695, 0.1415], ["O", 0.2632, 0.6584, 0.3591], ["La", 0.4, 0.5178, 0.5366], ["O", 0.8879, 0.4678, 0.4736], ["O", 0.919, 0.5555, 0.0353], ["O", 0.1347, 0.7445, 0.192], ["O", 0.3737, 0.3226, 0.6312], ["O", 0.3099, 0.4817, 0.9665], ["O", 0.6842, 0.2856, 0.7737], ["O", 0.0803, 0.8913, 0.439], ["La", 0.3381, 0.7669, 0.7731], ["O", 0.7268, 0.871, 0.735], ["La", 0.8917, 0.0272, 0.0657], ["O", 0.4143, 0.6102, 0.187], ["La", 0.5394, 0.8261, 0.022], ["O", 0.6843, 0.402, 0.9674], ["O", 0.5202, 0.0597, 0.3196], ["O", 0.7556, 0.5102, 0.7715], ["Si", 0.4415, 0.0134, 0.758], ["La", 0.6963, 0.3923, 0.5713], ["O", 0.9368, 0.0348, 0.5897], ["Si", 0.1514, 0.6279, 0.267], ["La", 0.0983, 0.3779, 0.3872], ["La", 0.6426, 0.7155, 0.6339], ["O", 0.0513, 0.5935, 0.3553], ["La", 0.4199, 0.223, 0.4692], ["Si", 0.3894, 0.6942, 0.2958], ["O", 0.5015, 0.226, 0.1776], ["La", 0.9779, 0.1994, 0.7904], ["O", 0.535, 0.023, 0.0877], ["O", 0.8415, 0.0332, 0.8436], ["La", 0.6201, 0.5484, 0.2799], ["Si", 0.1643, 0.5039, 0.6826], ["O", 0.8738, 0.9015, 0.2204], ["O", 0.7617, 0.8665, 0.9732], ["O", 0.0623, 0.2012, 0.4993], ["O", 0.1633, 0.1489, 0.782], ["La", 0.9519, 0.5625, 0.8434], ["La", 0.7034, 0.0695, 0.636], ["O", 0.8582, 0.2395, 0.6061], ["Si", 0.8394, 0.594, 0.4396], ["O", 0.4539, 0.3209, 0.9601], ["O", 0.5339, 0.409, 0.4299], ["Si", 0.8089, 0.8948, 0.8428], ["O", 0.1867, 0.5197, 0.1879], ["La", 0.2566, 0.6561, 0.0287], ["O", 0.6773, 0.9065, 0.5025], ["La", 0.8457, 0.7194, 0.1269], ["La", 0.2958, 0.3004, 0.8171], ["O", 0.0683, 0.9419, 0.9166], ["La", 0.0949, 0.707, 0.5224], ["La", 0.1607, 0.0232, 0.5979], ["La", 0.5919, 0.1936, 0.9733], ["O", 0.3214, 0.8511, 0.985], ["O", 0.4254, 0.1219, 0.8466], ["O", 0.9181, 0.8008, 0.8249], ["O", 0.9912, 0.2035, 0.0009], ["La", 0.2504, 0.0287, 0.9616], ["O", 0.8594, 0.1245, 0.3996], ["O", 0.8933, 0.709, 0.5056], ["Si", 0.4654, 0.0878, 0.1923], ["O", 0.3815, 0.831, 0.2684], ["O", 0.2892, 0.5542, 0.7269], ["O", 0.0649, 0.6037, 0.6871], ["O", 0.8844, 0.3622, 0.8737], ["La", 0.4762, 0.9046, 0.4557], ["O", 0.4493, 0.7638, 0.6095], ["O", 0.4872, 0.6753, 0.3936], ["O", 0.7033, 0.5887, 0.4864], ["O", 0.8167, 0.6284, 0.3043], ["Si", 0.9302, 0.1579, 0.5166], ["O", 0.2131, 0.2392, 0.0367], ["O", 0.3107, 0.9653, 0.734], ["Si", 0.7493, 0.3886, 0.8433], ["O", 0.0481, 0.2953, 0.1977], ["O", 0.7335, 0.3851, 0.245], ["O", 0.5071, 0.909, 0.8246], ["O", 0.6547, 0.688, 0.1263], ["O", 0.1824, 0.4882, 0.5438]]}, "structure_after_r2scan": {"lattice_angstrom": [[11.813, -0.075, -0.147], [-0.075, 11.414, -0.093], [-0.147, -0.093, 11.517]], "sites_fractional": [["O", 0.0871, 0.0744, 0.1591], ["La", 0.1912, 0.9443, 0.2873], ["La", 0.8609, 0.3646, 0.1062], ["O", 0.489, 0.0675, 0.6209], ["La", 0.6886, 0.1804, 0.3019], ["La", 0.5447, 0.5445, 0.9226], ["O", 0.1351, 0.8366, 0.7097], ["O", 0.1017, 0.3993, 0.7644], ["Si", 0.0773, 0.8207, 0.8365], ["O", 0.2731, 0.3253, 0.3487], ["O", 0.6344, 0.2045, 0.4972], ["O", 0.5414, 0.7287, 0.8288], ["O", 0.2965, 0.016, 0.4549], ["O", 0.7634, 0.1678, 0.1026], ["Si", 0.0903, 0.2074, 0.1073], ["La", 0.8578, 0.8991, 0.4242], ["O", 0.1251, 0.703, 0.8973], ["O", 0.5398, 0.5176, 0.6712], ["O", 0.3238, 0.0503, 0.1685], ["La", 0.3264, 0.3742, 0.1639], ["O", 0.2596, 0.6316, 0.3579], ["La", 0.389, 0.511, 0.5405], ["O", 0.8829, 0.4558, 0.4687], ["O", 0.9066, 0.5565, 0.0391], ["O", 0.1229, 0.7465, 0.2152], ["O", 0.3611, 0.3158, 0.6189], ["O", 0.3646, 0.6004, 0.9338], ["O", 0.6812, 0.2779, 0.7787], ["O", 0.0777, 0.8902, 0.4493], ["La", 0.3416, 0.7453, 0.7756], ["O", 0.7437, 0.8607, 0.7325], ["La", 0.8927, 0.0263, 0.07], ["O", 0.4135, 0.582, 0.1991], ["La", 0.5682, 0.8565, 0.9814], ["O", 0.6908, 0.3944, 0.9739], ["O", 0.5108, 0.0489, 0.3147], ["O", 0.7544, 0.508, 0.7808], ["Si", 0.4518, 0.0466, 0.7539], ["La", 0.6867, 0.3856, 0.5779], ["O", 0.9173, 0.021, 0.5909], ["Si", 0.1446, 0.6145, 0.261], ["La", 0.0797, 0.358, 0.3999], ["La", 0.6274, 0.7039, 0.6474], ["O", 0.0491, 0.5654, 0.3428], ["La", 0.4204, 0.2147, 0.461], ["Si", 0.3828, 0.676, 0.3012], ["O", 0.4806, 0.2279, 0.187], ["La", 0.9879, 0.2027, 0.7937], ["O", 0.5285, 0.0358, 0.0815], ["O", 0.8664, 0.0271, 0.8434], ["La", 0.6068, 0.5264, 0.2911], ["Si", 0.1468, 0.5006, 0.6784], ["O", 0.8492, 0.8987, 0.2236], ["O", 0.7859, 0.8599, 0.9671], ["O", 0.0551, 0.1907, 0.5299], ["O", 0.1725, 0.15, 0.7838], ["La", 0.9559, 0.559, 0.8522], ["La", 0.698, 0.0637, 0.6535], ["O", 0.8519, 0.2317, 0.6184], ["Si", 0.831, 0.5806, 0.4342], ["O", 0.4423, 0.3617, 0.9701], ["O", 0.5199, 0.4062, 0.4267], ["Si", 0.8319, 0.8883, 0.8362], ["O", 0.1846, 0.5306, 0.1572], ["La", 0.2651, 0.7043, 0.0535], ["O", 0.6679, 0.9108, 0.5027], ["La", 0.8216, 0.7121, 0.1267], ["La", 0.3053, 0.3276, 0.8062], ["O", 0.0964, 0.9315, 0.9244], ["La", 0.0872, 0.6987, 0.5119], ["La", 0.17, 0.0183, 0.6081], ["La", 0.5749, 0.2126, 0.9746], ["O", 0.3614, 0.8581, 0.9651], ["O", 0.4137, 0.1565, 0.8384], ["O", 0.9389, 0.7959, 0.8204], ["O", 0.9914, 0.2028, 0.005], ["La", 0.2629, 0.0399, 0.9513], ["O", 0.8662, 0.1301, 0.3993], ["O", 0.8937, 0.7, 0.4878], ["Si", 0.4549, 0.085, 0.1894], ["O", 0.3615, 0.8096, 0.2626], ["O", 0.2739, 0.5417, 0.72], ["O", 0.0534, 0.6033, 0.6832], ["O", 0.8829, 0.3579, 0.8783], ["La", 0.4728, 0.8967, 0.4575], ["O", 0.4357, 0.7559, 0.6043], ["O", 0.4842, 0.6716, 0.3968], ["O", 0.7019, 0.5783, 0.4878], ["O", 0.7999, 0.6076, 0.297], ["Si", 0.9222, 0.1493, 0.5289], ["O", 0.2096, 0.2418, 0.0477], ["O", 0.3396, 0.9628, 0.7488], ["Si", 0.7505, 0.3827, 0.8473], ["O", 0.0442, 0.3028, 0.2007], ["O", 0.7182, 0.3666, 0.2466], ["O", 0.5692, 0.01, 0.8234], ["O", 0.6336, 0.6742, 0.0765], ["O", 0.1647, 0.4798, 0.5408]]}, "run_times": ["r²SCAN and HSE06 on the channel in our DFT code, 2 runs (3 to 12 atoms): 8 to 30 s each on 16 vCPUs (AMD EPYC, Intel Xeon).", "melt, quench and vibrations of the glass with PET-MAD, 6 runs (98 atoms): 1,743 to 2,119 s each on 4 vCPUs (AMD EPYC).", "r²SCAN relaxation of the glass in our DFT code, 6 runs (98 atoms): 202 to 848 s each on 16 vCPUs (AMD EPYC, Intel Xeon).", "levels of the glass in our DFT code, once with HSE06 and twice with dielectric-dependent PBE0, 6 runs (98 atoms): 207 to 514 s each on 16 vCPUs (AMD EPYC).", "melt and quench of the film with PET-MAD, 16 runs (118 atoms): 1,985 to 2,770 s each on 4 vCPUs (AMD EPYC).", "relaxation of the sheet on the film with PET-MAD and D3, 16 runs (154 atoms): 447 to 1,553 s each on 4 vCPUs (AMD EPYC).", "r²SCAN+rVV10 relaxation of the stack in our DFT code, 16 runs (154 atoms): 77 to 162 s each on 16 vCPUs (AMD EPYC, Intel Xeon)."]}